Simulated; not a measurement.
{"formula": "Sr2Pd3Zn4Al", "space_group": "P-4m2", "property": "orbital make-up of the electronic states", "method": {"name": "r²SCAN, with Löwdin's projections of the states", "program": "our DFT code", "known_error": "In our tests on 61 crystals, our DFT code and VASP agreed within 0.05 eV on a centre and 1 point on a share nine times in ten, but another choice of orbitals often changes a share by 10 to 60% of itself, and typically moves a centre by 0.1 eV, or by 0.3 for an early metal's d and 0.7 for a metal's p."}, "notes": ["Our DFT code projects the states on free atoms' orbitals, made orthogonal by Löwdin's method, and our own script averages over energy, so counts and shares are approximate.", "A shell's centre is the mean energy of the middle 80% of its filled states, over all its element's atoms, and its marks are the means around their 10% and 90% points. Its count includes its share of the bonds, so a formally empty shell has one too.", "In our tests against measurement (in arXiv:1505.05245 and arXiv:2007.11150), r²SCAN put the d states of Zn and Cd 1.6 to 3.2 eV too high.", "Energies are from the Fermi level, and states are counted down to −12 eV, or −17 for Zn 3d and Al 3p. A shell may have gaps between its marks, so its centre is a mean and needn't be a level. Weight in a distant band can pull a mark far out, and the centre too.", "Densities of states are of both spins, and are converged to about 5%, except beside narrow peaks and in dips. Those at the Fermi level are averaged over about 0.1 eV, so beside a steep edge they take in its tail.", "The empty d shell of Sr is projected on for the shares, and not for the counts.", "The d shell of Sr is wide enough to take in part of the neighbours' states, so its weight at the Fermi level can be too high."], "caution": "Some of these results are doubtful; see the notes after them.", "structure": {"cell": {"a": 4.23, "c": 11.087}, "sites": [["Sr", "2g", 0, 0.5, 0.2552], ["Pd", "1a", 0, 0, 0], ["Pd", "2g", 0, 0.5, 0.6302], ["Zn", "1c", 0.5, 0.5, 0.5], ["Zn", "1d", 0, 0, 0.5], ["Zn", "2g", 0, 0.5, 0.8635], ["Al", "1b", 0.5, 0.5, 0]], "relaxed_in": "r²SCAN", "starting_structure": "a calculated one from the Alexandria database"}, "values": {"filled_shells": {"Pd 4d": {"electrons_per_atom": 9.6, "centre_eV": -3.02, "lower_mark_eV": -4.3, "upper_mark_eV": -2.1}, "Zn 3d": {"electrons_per_atom": 10.0, "centre_eV": -7.32, "lower_mark_eV": -7.5, "upper_mark_eV": -7.1}, "Al 3p": {"electrons_per_atom": 2.9, "centre_eV": -2.55, "lower_mark_eV": -6.0, "upper_mark_eV": -0.3}}, "states_at_the_fermi_level_per_eV_per_atom": 0.41, "mean_states_per_eV_per_atom_in_ranges_from_the_fermi_level": {"−1.5 to 0 eV": 0.4, "−0.3 to 0 eV": 0.45, "0 to 0.3 eV": 0.39, "0 to 1.5 eV": 0.44}, "shares_at_the_fermi_level_percent": {"Al 3p": 23, "Sr 4d": 21, "Pd 4d": 12, "Zn 3d": 1, "the rest": 43}, "states_at_the_fermi_level_per_eV_per_atom_of_its_element": {"Sr 4d": 0.43, "Pd 4d": 0.17, "Zn 3d": 0.01, "Al 3p": 0.95}}, "ground_state": {"method": "r²SCAN", "program": "our DFT code", "energy_above_hull_meV_per_atom": 75, "magnetic_order": "none"}, "notes_on_the_results": {"notes": ["Within 1.5 eV of the Fermi level the density of states, per eV and atom and averaged over about 0.1 eV, is highest (0.51) at +0.60 eV. Within 1.5 eV of the Fermi level it is lowest (0.31) at −0.60 eV.", "The rest of the states lies in shells that aren't named, such as most elements' outer s, or in no orbital, as between the atoms. At the Fermi level it is so large that the named shells are a poor description. Most metals' empty p shells aren't projected on, so their neighbours' counts and shares take in part of that weight."]}, "run_times": {"this_property": ["Our DFT code, r²SCAN single point with density of states, 2 runs (10 atoms, 324 k-points, 1,536-point k-mesh for the density of states): 21 to 69 s each on 16 vCPUs.", "Of these, the runs added for the analysis of the shells (methods run: r²SCAN) used 5.6 vCPU-minutes.", "Of these, the runs added for the analysis of the Fermi level (methods run: r²SCAN) used 18 vCPU-minutes.", "A calculation may also rest on runs that weren't added for it."]}}